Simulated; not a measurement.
{"formula": "Ca2AgUS5", "space_group": "Cmc2_1", "property": "orbital make-up of the electronic states", "method": {"name": "r²SCAN, with Löwdin's projections of the states", "program": "our DFT code", "known_error": "In our tests on 61 crystals, our DFT code and VASP agreed within 0.05 eV on a centre and 1 point on a share nine times in ten, but another choice of orbitals often changes a share by 10 to 60% of itself, and typically moves a centre by 0.1 eV, or by 0.3 for an early metal's d and 0.7 for a metal's p."}, "notes": ["Our DFT code projects the states on free atoms' orbitals, made orthogonal by Löwdin's method, and our own script averages over energy, so counts and shares are approximate.", "A shell's centre is the mean energy of the middle 80% of its filled states, over all its element's atoms, and its marks are the means around their 10% and 90% points. Its count includes its share of the bonds, so a formally empty shell has one too.", "Energies are from the valence-band top, and states are counted down to −12 eV, or −17 for U 6d and S 3p. A shell may have gaps between its marks, so its centre is a mean and needn't be a level. Weight in a distant band can pull a mark far out, and the centre too.", "In reality the 5f states of U are much changed by spin–orbit coupling and by correlation, which are left out, so their figures are only a rough guide.", "The shares of the highest filled and the lowest empty state are means over any states that are degenerate with them. Those within 0.3 eV can differ, since a flatter band nearby can outweigh that state.", "The rest of the states lies in shells that aren't named, such as most elements' outer s, or in no orbital, as between the atoms. Most metals' empty p shells aren't projected on, so their neighbours' counts and shares take in part of that weight.", "The empty d shell of Ca is projected on for the shares, and not for the counts.", "The d shells of Ca and U are wide enough to take in part of the neighbours' states, so their weight in the filled states can be too high.", "The remaining notes are on the crystal's structure and ground state.", "A partly filled 5f shell has several states in r²SCAN, and a calculation can end in one that is up to 0.1 eV per atom above the lowest, with another gap and another ranking of the magnetic orders.", "The ground state's moments on uranium are the spins alone, without the orbital moments that spin–orbit coupling brings. The real moments on uranium, and their order, may be quite different, or they may vanish.", "r²SCAN puts the filled 5f levels of uranium too high and the empty ones too low, so the real gap may be much wider than r²SCAN's.", "With spin–orbit coupling a gap in r²SCAN is usually too narrow, so it needn't be nearer the real one than the gap without.", "r²SCAN can choose the wrong magnetic order, or give one to a crystal that really has none."], "caution": "The crystal's structure or ground state is in some doubt; see the notes after the results.", "structure": {"cell": {"a": 4.016, "b": 16.84, "c": 12.711}, "sites": [["Ag", "4a", 0, 0.0773, 0], ["Ca", "4a", 0, 0.3936, 0.1209], ["Ca", "4a", 0, 0.4266, 0.7915], ["U", "4a", 0, 0.267, 0.4119], ["S", "4a", 0, 0.004, 0.1701], ["S", "4a", 0, 0.1143, 0.4454], ["S", "4a", 0, 0.2283, 0.0478], ["S", "4a", 0, 0.2515, 0.7762], ["S", "4a", 0, 0.4152, 0.3734]], "relaxed_in": "r²SCAN", "starting_structure": "a calculated one from the Alexandria database"}, "values": {"filled_shells": {"Ag 4d": {"electrons_per_atom": 9.8, "centre_eV": -3.12, "lower_mark_eV": -4.1, "upper_mark_eV": -1.0}, "U 6d": {"electrons_per_atom": 2.7, "centre_eV": null, "lower_mark_eV": null, "upper_mark_eV": -1.7}, "U 5f": {"electrons_per_atom": 2.8, "centre_eV": -1.05, "lower_mark_eV": -2.7, "upper_mark_eV": -0.2}, "S 3p": {"electrons_per_atom": 4.8, "centre_eV": -2.31, "lower_mark_eV": -4.0, "upper_mark_eV": -0.8}}, "shares_within_0.3_eV_of_the_valence_band_top_percent": {"U 5f": 48, "S 3p": 33, "Ag 4d": 13, "Ca 3d": 2, "U 6d": 2, "the rest": 2}, "shares_within_0.3_eV_of_the_conduction_band_bottom_percent": {"U 5f": 84, "S 3p": 9, "U 6d": 3, "Ca 3d": 1, "the rest": 3}, "shares_of_the_highest_filled_state_percent": {"S 3p": 59, "Ag 4d": 24, "U 5f": 10, "U 6d": 3, "Ca 3d": 3, "the rest": 1}, "shares_of_the_lowest_empty_state_percent": {"U 5f": 78, "U 6d": 9, "S 3p": 7, "Ca 3d": 2, "Ag 4d": 1, "the rest": 3}}, "ground_state": {"method": "r²SCAN", "program": "our DFT code", "energy_above_hull_meV_per_atom": 56, "magnetic_order": "antiferromagnetic"}, "notes_on_the_results": {"notes": ["Part of U 6d lies far down, among the s bands, which pull its lower mark down to −12.4 eV, and can pull its centre too, which comes out at −4.80 eV, so neither is given as a value.", "The remaining notes are on the crystal's structure and ground state.", "Started from a learned potential's guess instead, DFT relaxes the crystal into another form, with space group Cmc2_1 and 25.72 Å³ per atom, which is 12 meV per atom lower, and which the energy above the hull doesn't count.", "The ground state's band edges weren't searched for again with spin–orbit coupling, so its gap with that may be too wide."]}, "run_times": {"this_property": ["Our DFT code, r²SCAN single point with density of states, 2 runs (36 atoms, 48 k-points, 245-point k-mesh for the density of states, spin-polarised): 9.9 to 12 min each on 16 vCPUs (Intel Xeon).", "Of these, the runs added for the analysis of the shells (methods run: r²SCAN) used 3.2 vCPU-hours.", "Of these, the runs added for the analysis of the band edges (methods run: r²SCAN) used 2.6 vCPU-hours.", "A calculation may also rest on runs that weren't added for it."]}}